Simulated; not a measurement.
{"material": "CrP₂ on AlAs(110)", "family": "metallic compounds on III–V and II–VI semiconductors", "design": {"semiconductor": "AlAs", "face": "(110)", "contact": "CrP2"}, "name": "CrP₂ on AlAs(110)", "semiconductor": "AlAs", "semiconductor_face": "(110)", "contact": "CrP2", "contact_structure": "relaxed from COD 2107004", "contact_space_group": "C2/m", "spin": "none, so any magnetic order is left out", "terminating_element": null, "segregated_element": null, "method": "Periodic cells of alternating semiconductor and contact, each with two interfaces and its own orientation of the contact, which takes the strain. The learned potential PET-MAD chose each cell's endings and arrangement. Our DFT code then relaxed all but the semiconductor's middle in r²SCAN (PAW, 480 eV). A barrier joins r²SCAN's Fermi level to the bulk's HSE06 band edges through the electrostatic potential in that middle, with spin–orbit coupling in the valence edge. It and the interface energy are means of the cell's two interfaces. The interface energy is against the bulk semiconductor and the strained contact, whose strain energy is the learned potential's, at the chemical potentials given, which are in the middle of any range that is left free, and against the pure element for any added atoms. That with no reservoir has each cell at the potentials that favour it least, of those that the two crystals allow. A relaxation has settled once its forces are under 0.12 eV/Å and the next step promises under 0.03 eV, or once they are under 0.35 eV/Å and two steps have gained under 0.03 eV.", "check_against_measurements": {"summary": "This method failed its comparison with measurements on such contacts. Against 47 published barriers of cleanly laid contacts on III–V crystals, nearly all pure metals and two on an antimony-covered face, it was 0.30 eV off (root mean square), and 0.19 eV too low on average. The difference between two contacts on one crystal was 0.22 eV off, which is worse than the 0.17 eV of predicting none, though the difference between two semiconductors under one metal did beat that. These compounds, the ordered alloys and interface energies are unchecked. So these values are this method's, and aren't known to be a real contact's.", "properties": {}}, "notes": ["arsenic's chemical potential is against its layers as r²SCAN relaxed them, which lie much further apart than in grey arsenic", "every interface is clean and at 0 K; the search lets the outer 3 to 4 Å of each crystal mix, which for a reactive metal can take up most or all of the contact, as that may be only 11 Å thick", "the search is short and can miss the lowest arrangement, and the barriers have no image lowering or band bending", "the k-mesh is shifted to leave out the zone's centre, so states at a band's very edge aren't sampled; a negative barrier means that the Fermi level lies in the band, and its size is rough", "VASP supplied the band edges' small steps from the k-mesh to the true extrema, and the spin–orbit shift"], "electron_barrier_eV": 0.72, "hole_barrier_eV": 1.28, "hse06_band_gap_eV": 1.99, "interface_energy_J_per_m2": 1.22, "interface_energy_with_no_reservoir_J_per_m2": 1.38, "values_are": "means over the cells", "cells_without_a_result": 0, "barrier_standard_error_eV": 0.08, "barrier_standard_error_is": "from the difference between a cell's two interfaces", "chemical_potentials_against_the_elements_eV": {"Al": -0.63, "As": -0.63, "Cr": -0.66, "P": -0.33}, "cells": [{"contact_face": "(10-1)", "contact_strains_percent": [4.1, -5.6], "area_angstrom2": 45.6, "formula": "Al26As26Cr16P34", "electron_barrier_eV": 0.64, "hole_barrier_eV": 1.35, "interface_energy_J_per_m2": 0.91, "k_mesh": [6, 4, 1], "largest_force_eV_per_angstrom": 0.142, "relaxation_settled": true, "thickest_mixed_layer_angstrom": 0.0, "contact_atoms": 50, "contact_atoms_over_3.6_angstrom_from_the_semiconductors": 39, "structure_from_the_learned_potential": {"lattice_angstrom": [[0.0, 5.676, 0.0], [-8.028, 0.0, 0.0], [-1.428, 1.942, 40.756]], "species": ["P", "P", "P", "P", "Cr", "Cr", "Cr", "Cr", "P", "P", "P", "P", "P", "As", "Al", "As", "Al", "Al", "As", "Al", "As", "Al", "Al", "As", "As", "Al", "As", "Al", "As", "Al", "As", "Al", "As", "Al", "As", "Al", "As", "Al", "As", "Al", "As", "Al", "As", "Al", "As", "Al", "As", "Al", "As", "Al", "As", "Al", "As", "As", "As", "Al", "Al", "Al", "Al", "As", "As", "As", "Al", "As", "Al", "P", "P", "P", "P", "P", "Cr", "Cr", "Cr", "Cr", "P", "P", "P", "P", "P", "P", "P", "P", "Cr", "Cr", "Cr", "Cr", "P", "P", "P", "P", "P", "P", "P", "P", "Cr", "Cr", "Cr", "Cr", "P", "P", "P", "P"], "cartesian_positions_angstrom": [[-4.725, 4.515, -16.821], [-4.701, 1.681, -16.725], [-1.236, 1.686, -16.138], [-1.25, 4.514, -15.955], [-3.055, 3.117, -15.861], [-3.038, 0.252, -15.826], [-5.886, 3.109, -15.318], [-5.89, 0.246, -15.292], [-7.626, 1.678, -14.631], [-7.513, 4.521, -14.55], [-4.265, 4.528, -14.33], [-3.002, 1.684, -13.969], [-5.183, 1.636, -13.644], [-8.011, 4.158, -12.184], [-2.021, 2.759, -12.094], [-3.97, 4.278, -11.968], [-5.956, 2.838, -11.819], [-0.021, 5.65, -10.133], [-1.971, 1.442, -10.038], [-3.994, 5.763, -10.021], [-6.054, 1.378, -9.914], [-1.991, 2.847, -8.015], [-6.034, 2.863, -7.982], [-0.007, 4.274, -8.07], [-4.004, 4.256, -8.06], [-4.014, 0.0, -6.021], [-6.021, 1.419, -6.021], [0.0, 0.0, -6.021], [-2.007, 1.419, -6.021], [-2.007, 2.838, -4.014], [-4.014, 4.257, -4.014], [-6.021, 2.838, -4.014], [0.0, 4.257, -4.014], [0.0, 0.0, -2.007], [-2.007, 1.419, -2.007], [-4.014, 0.0, -2.007], [-6.021, 1.419, -2.007], [-6.021, 2.838, 0.0], [0.0, 4.257, 0.0], [-2.007, 2.838, 0.0], [-4.014, 4.257, 0.0], [-4.014, 0.0, 2.007], [-6.021, 1.419, 2.007], [0.0, 0.0, 2.007], [-2.007, 1.419, 2.007], [-2.007, 2.838, 4.014], [-4.014, 4.257, 4.014], [-6.021, 2.838, 4.014], [0.0, 4.257, 4.014], [0.0, 0.0, 6.021], [-2.007, 1.419, 6.021], [-4.014, 0.0, 6.021], [-6.021, 1.419, 6.021], [-3.993, 4.228, 7.993], [-0.025, 4.254, 8.042], [-6.038, 2.853, 8.014], [-1.994, 2.802, 8.06], [-3.986, 5.743, 9.894], [-0.047, 5.668, 10.04], [-6.055, 1.338, 9.97], [-1.994, 1.48, 10.184], [-4.092, 4.165, 11.729], [-6.036, 2.683, 11.966], [-7.982, 4.188, 12.038], [-2.05, 2.914, 12.306], [-4.845, 5.03, 13.712], [-7.007, 4.993, 14.024], [-5.785, 2.196, 14.318], [-2.51, 2.204, 14.546], [-2.414, 5.013, 14.698], [-4.141, 0.789, 15.32], [-4.169, 3.6, 15.381], [-7.006, 0.782, 15.859], [-6.986, 3.606, 15.896], [-0.784, 2.205, 15.998], [-0.778, 5.027, 16.186], [-5.34, 5.039, 16.767], [-5.313, 2.19, 16.85], [-3.239, 3.627, 17.509], [-3.237, 0.773, 17.498], [-7.865, 3.595, 18.024], [-7.869, 0.8, 18.008], [-1.623, 2.198, 18.462], [-1.598, 5.037, 18.49], [-4.41, 2.195, 19.095], [-4.422, 5.041, 19.076], [-6.203, 0.78, 19.484], [-6.198, 3.617, 19.493], [-2.746, 0.779, 20.042], [-2.756, 3.618, 20.048], [-0.69, 2.199, 20.756], [-0.68, 5.038, 20.75], [-5.267, 2.199, 21.313], [-5.269, 5.037, 21.303], [-7.059, 0.783, 21.701], [-7.049, 3.617, 21.716], [-1.817, 0.781, 22.333], [-1.842, 3.619, 22.309], [-3.601, 5.056, 22.773], [-3.598, 2.182, 22.788], [-0.199, 5.023, 23.296], [-0.199, 2.209, 23.299]]}, "structure_relaxed_in_r2scan": {"lattice_angstrom": [[0.0, 5.676, 0.0], [-8.028, 0.0, 0.0], [-1.499, 1.972, 40.675]], "species": ["P", "P", "P", "P", "Cr", "Cr", "Cr", "Cr", "P", "P", "P", "P", "P", "As", "Al", "As", "Al", "Al", "As", "Al", "As", "Al", "Al", "As", "As", "Al", "As", "Al", "As", "Al", "As", "Al", "As", "Al", "As", "Al", "As", "Al", "As", "Al", "As", "Al", "As", "Al", "As", "Al", "As", "Al", "As", "Al", "As", "Al", "As", "As", "As", "Al", "Al", "Al", "Al", "As", "As", "As", "Al", "As", "Al", "P", "P", "P", "P", "P", "Cr", "Cr", "Cr", "Cr", "P", "P", "P", "P", "P", "P", "P", "P", "Cr", "Cr", "Cr", "Cr", "P", "P", "P", "P", "P", "P", "P", "P", "Cr", "Cr", "Cr", "Cr", "P", "P", "P", "P"], "cartesian_positions_angstrom": [[-4.711, 4.478, -16.776], [-4.673, 1.64, -16.708], [-1.183, 1.639, -16.079], [-1.231, 4.47, -15.987], [-3.045, 3.076, -15.801], [-3.028, 0.2, -15.786], [-5.845, 3.07, -15.248], [-5.856, 0.19, -15.244], [-7.582, 1.62, -14.506], [-7.481, 4.472, -14.613], [-4.233, 4.502, -14.286], [-2.958, 1.624, -13.958], [-5.158, 1.55, -13.589], [-8.054, 4.214, -12.197], [-2.001, 2.748, -12.101], [-3.982, 4.233, -11.925], [-6.03, 2.846, -11.872], [-0.034, 5.661, -10.131], [-1.99, 1.44, -10.033], [-4.018, 5.772, -10.025], [-6.076, 1.4, -9.932], [-2.002, 2.851, -8.025], [-6.044, 2.864, -7.99], [-0.015, 4.281, -8.064], [-4.017, 4.267, -8.053], [-4.014, 0.0, -6.021], [-6.021, 1.419, -6.021], [0.0, 0.0, -6.021], [-2.007, 1.419, -6.021], [-2.007, 2.838, -4.014], [-4.014, 4.257, -4.014], [-6.021, 2.838, -4.014], [0.0, 4.257, -4.014], [0.0, 0.0, -2.007], [-2.007, 1.419, -2.007], [-4.014, 0.0, -2.007], [-6.021, 1.419, -2.007], [-6.021, 2.838, 0.0], [0.0, 4.257, 0.0], [-2.007, 2.838, 0.0], [-4.014, 4.257, 0.0], [-4.014, 0.0, 2.007], [-6.021, 1.419, 2.007], [0.0, 0.0, 2.007], [-2.007, 1.419, 2.007], [-2.007, 2.838, 4.014], [-4.014, 4.257, 4.014], [-6.021, 2.838, 4.014], [0.0, 4.257, 4.014], [0.0, 0.0, 6.021], [-2.007, 1.419, 6.021], [-4.014, 0.0, 6.021], [-6.021, 1.419, 6.021], [-3.979, 4.239, 7.993], [-0.022, 4.254, 8.03], [-6.024, 2.863, 8.025], [-1.991, 2.792, 8.087], [-3.941, 5.748, 9.917], [-0.044, 5.69, 10.021], [-6.028, 1.335, 9.955], [-1.978, 1.521, 10.231], [-4.085, 4.148, 11.734], [-6.023, 2.665, 11.963], [-7.933, 4.201, 11.993], [-2.014, 3.029, 12.432], [-4.844, 5.045, 13.719], [-7.033, 4.998, 14.043], [-5.79, 2.171, 14.306], [-2.488, 2.215, 14.62], [-2.408, 4.99, 14.626], [-4.135, 0.8, 15.304], [-4.176, 3.585, 15.372], [-6.976, 0.788, 15.849], [-6.953, 3.591, 15.88], [-0.76, 2.204, 16.057], [-0.787, 5.016, 16.172], [-5.326, 5.033, 16.78], [-5.283, 2.17, 16.855], [-3.223, 3.62, 17.501], [-3.213, 0.766, 17.49], [-7.863, 3.609, 17.997], [-7.869, 0.778, 17.989], [-1.598, 2.191, 18.438], [-1.598, 5.028, 18.473], [-4.404, 2.187, 19.087], [-4.41, 5.032, 19.075], [-6.198, 0.772, 19.472], [-6.193, 3.608, 19.475], [-2.745, 0.775, 20.038], [-2.752, 3.605, 20.036], [-0.717, 2.187, 20.723], [-0.714, 5.032, 20.727], [-5.296, 2.189, 21.278], [-5.294, 5.03, 21.274], [-7.089, 0.772, 21.673], [-7.077, 3.608, 21.686], [-1.864, 0.77, 22.325], [-1.861, 3.612, 22.298], [-3.631, 5.027, 22.755], [-3.627, 2.192, 22.756], [-0.235, 5.012, 23.27], [-0.243, 2.206, 23.262]]}}, {"contact_face": "(10-1)", "contact_strains_percent": [1.5, -3.2], "area_angstrom2": 91.1, "formula": "Al57As55Cr32P69", "electron_barrier_eV": 0.72, "hole_barrier_eV": 1.27, "interface_energy_J_per_m2": 1.5, "rough_electron_barriers_at_the_semiconductors_upper_and_lower_faces_from_the_field_in_its_middle_eV": [0.62, 0.82], "k_mesh": [4, 2, 1], "largest_force_eV_per_angstrom": 0.092, "relaxation_settled": true, "thickest_mixed_layer_angstrom": 0.0, "contact_atoms": 101, "contact_atoms_over_3.6_angstrom_from_the_semiconductors": 75, "structure_from_the_learned_potential": {"lattice_angstrom": [[-8.028, 0.0, 0.0], [-4.014, -11.353, 0.0], [3.437, -1.179, 42.581]], "species": ["P", "P", "P", "P", "P", "P", "P", "P", "P", "P", "P", "P", "Cr", "Cr", "Cr", "Cr", "Cr", "Cr", "Cr", "Cr", "P", "P", "P", "P", "P", "P", "P", "P", "Al", "P", "Al", "As", "As", "Al", "Al", "As", "As", "Al", "Al", "Al", "Al", "As", "As", "As", "As", "As", "As", "As", "Al", "Al", "Al", "Al", "Al", "Al", "Al", "Al", "As", "As", "As", "As", "Al", "As", "Al", "As", "Al", "As", "Al", "As", "Al", "As", "Al", "As", "Al", "As", "Al", "As", "Al", "As", "Al", "As", "Al", "As", "Al", "As", "Al", "As", "Al", "As", "Al", "As", "Al", "As", "Al", "As", "Al", "As", "Al", "As", "Al", "As", "Al", "As", "Al", "As", "Al", "As", "Al", "As", "Al", "As", "Al", "As", "Al", "As", "Al", "As", "As", "As", "As", "As", "Al", "Al", "Al", "Al", "Al", "Al", "As", "As", "Al", "Al", "As", "As", "As", "As", "Al", "As", "Al", "As", "Al", "Al", "Al", "P", "P", "P", "P", "P", "P", "P", "P", "P", "P", "P", "P", "Cr", "Cr", "Cr", "Cr", "Cr", "Cr", "Cr", "Cr", "P", "P", "P", "P", "P", "P", "P", "P", "P", "P", "P", "P", "P", "P", "P", "P", "Cr", "Cr", "Cr", "Cr", "Cr", "Cr", "Cr", "Cr", "P", "P", "P", "P", "P", "P", "P", "P", "P", "P", "P", "P", "P", "P", "P", "P", "Cr", "Cr", "Cr", "Cr", "Cr", "Cr", "Cr", "Cr", "P", "P", "P", "P"], "cartesian_positions_angstrom": [[-8.752, -4.356, -18.964], [-7.74, -7.185, -18.935], [-1.753, -1.539, -18.904], [-6.754, -10.028, -18.873], [-6.428, -5.041, -18.375], [-7.456, -2.186, -18.332], [-5.447, -7.914, -18.274], [-4.491, -10.749, -18.135], [-9.428, -9.492, -17.632], [-4.385, -1.004, -17.603], [-3.39, -3.841, -17.553], [-10.427, -6.66, -17.529], [-5.521, -3.026, -17.393], [-4.529, -5.866, -17.348], [-6.497, -0.183, -17.346], [-3.512, -8.702, -17.291], [-7.87, -3.978, -16.885], [-6.854, -6.802, -16.8], [-0.924, -1.293, -16.758], [-5.976, -9.629, -16.623], [-7.963, -8.742, -16.159], [-8.831, -5.97, -16.161], [-2.901, -0.402, -16.093], [-1.848, -3.277, -16.074], [-5.954, -4.727, -15.871], [-6.967, -1.939, -15.771], [-4.881, -7.626, -15.726], [-10.903, -10.115, -15.482], [-0.277, -0.302, -14.412], [-9.204, -9.45, -14.334], [-4.196, -6.012, -14.044], [-5.841, -9.84, -13.998], [-2.385, -4.248, -13.935], [-3.752, 0.061, -13.953], [-8.387, -5.699, -13.848], [-6.166, -4.645, -13.596], [-8.094, -1.405, -12.158], [-9.89, -8.589, -12.091], [-6.089, -2.773, -12.024], [-5.928, -8.471, -12.014], [-2.105, -2.77, -12.002], [-4.099, -1.371, -12.028], [-3.849, -7.191, -11.96], [-7.998, -7.131, -11.919], [-10.059, -9.988, -10.079], [-6.033, -9.939, -10.045], [-5.988, -4.252, -10.042], [-1.993, -4.227, -10.027], [-8.066, -0.03, -10.097], [-3.966, -5.675, -10.019], [-4.029, 0.011, -9.999], [-8.011, -5.641, -9.98], [-10.046, -8.532, -8.052], [-6.021, -8.52, -8.025], [-6.014, -2.838, -8.019], [-1.992, -2.823, -8.006], [-8.016, -1.412, -8.054], [-4.015, -7.1, -8.026], [-8.035, -7.107, -8.022], [-4.006, -1.426, -8.02], [-8.028, -5.676, -6.021], [-10.034, -9.934, -6.021], [-4.014, -5.676, -6.021], [-6.021, -9.934, -6.021], [-4.014, 0.0, -6.021], [-6.021, -4.257, -6.021], [0.0, 0.0, -6.021], [-2.007, -4.257, -6.021], [-6.021, -2.838, -4.014], [-8.028, -7.095, -4.014], [-2.007, -2.838, -4.014], [-4.014, -7.095, -4.014], [-6.021, -8.514, -4.014], [-4.014, -1.419, -4.014], [-10.034, -8.514, -4.014], [-8.028, -1.419, -4.014], [-4.014, 0.0, -2.007], [-6.021, -4.257, -2.007], [0.0, 0.0, -2.007], [-2.007, -4.257, -2.007], [-4.014, -5.676, -2.007], [-6.021, -9.934, -2.007], [-8.028, -5.676, -2.007], [-10.034, -9.934, -2.007], [-6.021, -8.514, 0.0], [-4.014, -1.419, 0.0], [-10.034, -8.514, 0.0], [-8.028, -1.419, 0.0], [-2.007, -2.838, 0.0], [-4.014, -7.095, 0.0], [-6.021, -2.838, 0.0], [-8.028, -7.095, 0.0], [-4.014, -5.676, 2.007], [-6.021, -9.934, 2.007], [-8.028, -5.676, 2.007], [-10.034, -9.934, 2.007], [0.0, 0.0, 2.007], [-2.007, -4.257, 2.007], [-4.014, 0.0, 2.007], [-6.021, -4.257, 2.007], [-2.007, -2.838, 4.014], [-4.014, -7.095, 4.014], [-6.021, -2.838, 4.014], [-8.028, -7.095, 4.014], [-10.034, -8.514, 4.014], [-8.028, -1.419, 4.014], [-6.021, -8.514, 4.014], [-4.014, -1.419, 4.014], [0.0, 0.0, 6.021], [-2.007, -4.257, 6.021], [-4.014, 0.0, 6.021], [-6.021, -4.257, 6.021], [-8.028, -5.676, 6.021], [-10.034, -9.934, 6.021], [-4.014, -5.676, 6.021], [-6.021, -9.934, 6.021], [-8.019, -7.19, 7.936], [-4.005, -7.17, 7.997], [-8.044, -1.375, 8.058], [-4.019, -1.344, 8.109], [-6.022, -2.771, 7.973], [-2.03, -2.791, 7.994], [-10.029, -8.582, 8.067], [-6.009, -8.584, 8.093], [-8.035, -5.735, 9.845], [-4.05, -5.668, 9.896], [-6.045, -4.312, 9.863], [-2.01, -4.317, 9.914], [-8.004, 0.049, 10.078], [-4.019, 0.073, 10.177], [-10.045, -9.856, 10.206], [-6.0, -9.896, 10.264], [-8.087, -7.055, 11.856], [-7.936, -1.685, 11.878], [-5.819, -2.972, 11.852], [-4.199, -6.973, 11.973], [-2.031, -2.995, 11.946], [-3.95, -1.494, 12.128], [-10.211, -8.298, 12.237], [-6.131, -8.455, 12.354], [-7.862, -5.271, 13.484], [-11.142, -9.95, 13.833], [-5.725, -4.218, 13.869], [-2.295, -4.376, 13.89], [-7.472, -0.764, 13.955], [-4.12, -5.659, 13.948], [-4.15, -1.789, 14.654], [-9.149, -10.282, 14.66], [-10.125, -7.52, 14.665], [-6.358, -9.232, 14.772], [-8.283, -3.462, 15.121], [-1.269, -0.751, 15.193], [-7.248, -6.596, 15.255], [-2.311, -2.733, 15.661], [-3.287, 0.124, 15.671], [-9.257, -5.563, 15.68], [-8.347, -8.457, 15.785], [-4.816, -3.686, 16.152], [-3.716, -6.568, 16.162], [-10.764, -9.403, 16.174], [-5.741, -0.853, 16.189], [-4.867, -8.588, 16.317], [-6.84, -2.876, 16.602], [-5.794, -5.761, 16.602], [-7.841, -0.06, 16.67], [-2.832, -4.55, 17.082], [-3.822, -1.693, 17.181], [-8.809, -10.242, 17.218], [-9.834, -7.357, 17.206], [-6.487, -10.896, 17.84], [-7.493, -8.069, 17.882], [-1.501, -2.409, 17.852], [-8.494, -5.222, 17.844], [-11.531, -9.661, 18.36], [-4.482, -6.904, 18.326], [-6.502, -1.176, 18.388], [-5.501, -4.022, 18.353], [-0.544, -0.369, 18.852], [-5.565, -8.898, 18.808], [-7.568, -3.2, 18.837], [-6.548, -6.056, 18.839], [-8.006, -9.896, 19.456], [-9.006, -7.045, 19.438], [-2.996, -1.369, 19.428], [-1.99, -4.21, 19.405], [-5.063, -0.561, 19.892], [-10.076, -9.084, 19.87], [-4.059, -3.397, 19.849], [-3.06, -6.242, 19.836], [-6.053, -10.699, 20.421], [-7.046, -7.872, 20.418], [-1.045, -2.186, 20.419], [-8.064, -5.026, 20.411], [-7.76, -0.049, 21.099], [-4.761, -8.568, 21.079], [-6.767, -2.883, 21.086], [-5.761, -5.724, 21.068], [-8.757, -10.204, 21.664], [-9.758, -7.365, 21.622], [-3.75, -1.675, 21.64], [-2.742, -4.516, 21.6], [-5.826, -0.869, 22.091], [-10.837, -9.399, 22.07], [-4.822, -3.71, 22.03], [-3.809, -6.555, 22.025], [-5.246, -10.371, 22.673], [-6.249, -7.545, 22.672], [-8.258, -1.862, 22.673], [-7.259, -4.711, 22.668], [-2.292, -1.048, 23.122], [-7.314, -9.559, 23.151], [-9.314, -3.893, 23.098], [-8.308, -6.742, 23.121]]}, "structure_relaxed_in_r2scan": {"lattice_angstrom": [[-8.028, 0.0, 0.0], [-4.014, -11.353, 0.0], [3.393, -1.182, 42.609]], "species": ["P", "P", "P", "P", "P", "P", "P", "P", "P", "P", "P", "P", "Cr", "Cr", "Cr", "Cr", "Cr", "Cr", "Cr", "Cr", "P", "P", "P", "P", "P", "P", "P", "P", "Al", "P", "Al", "As", "As", "Al", "Al", "As", "As", "Al", "Al", "Al", "Al", "As", "As", "As", "As", "As", "As", "As", "Al", "Al", "Al", "Al", "Al", "Al", "Al", "Al", "As", "As", "As", "As", "Al", "As", "Al", "As", "Al", "As", "Al", "As", "Al", "As", "Al", "As", "Al", "As", "Al", "As", "Al", "As", "Al", "As", "Al", "As", "Al", "As", "Al", "As", "Al", "As", "Al", "As", "Al", "As", "Al", "As", "Al", "As", "Al", "As", "Al", "As", "Al", "As", "Al", "As", "Al", "As", "Al", "As", "Al", "As", "Al", "As", "Al", "As", "Al", "As", "As", "As", "As", "As", "Al", "Al", "Al", "Al", "Al", "Al", "As", "As", "Al", "Al", "As", "As", "As", "As", "Al", "As", "Al", "As", "Al", "Al", "Al", "P", "P", "P", "P", "P", "P", "P", "P", "P", "P", "P", "P", "Cr", "Cr", "Cr", "Cr", "Cr", "Cr", "Cr", "Cr", "P", "P", "P", "P", "P", "P", "P", "P", "P", "P", "P", "P", "P", "P", "P", "P", "Cr", "Cr", "Cr", "Cr", "Cr", "Cr", "Cr", "Cr", "P", "P", "P", "P", "P", "P", "P", "P", "P", "P", "P", "P", "P", "P", "P", "P", "Cr", "Cr", "Cr", "Cr", "Cr", "Cr", "Cr", "Cr", "P", "P", "P", "P"], "cartesian_positions_angstrom": [[-8.724, -4.395, -18.958], [-7.702, -7.204, -18.953], [-1.739, -1.574, -18.904], [-6.72, -10.045, -18.904], [-6.355, -5.012, -18.39], [-7.426, -2.199, -18.333], [-5.399, -7.94, -18.319], [-4.428, -10.729, -18.19], [-9.368, -9.485, -17.681], [-4.346, -0.974, -17.665], [-3.337, -3.847, -17.586], [-10.364, -6.686, -17.538], [-5.477, -2.991, -17.386], [-4.472, -5.892, -17.366], [-6.471, -0.171, -17.372], [-3.483, -8.718, -17.325], [-7.856, -4.005, -16.871], [-6.789, -6.83, -16.85], [-0.877, -1.34, -16.745], [-5.931, -9.632, -16.61], [-7.912, -8.728, -16.194], [-8.753, -6.022, -16.132], [-2.869, -0.4, -16.125], [-1.815, -3.27, -16.063], [-5.904, -4.76, -15.911], [-6.88, -1.836, -15.744], [-4.801, -7.694, -15.709], [-10.868, -10.155, -15.512], [-0.274, -0.29, -14.367], [-9.231, -9.436, -14.327], [-4.242, -6.027, -14.079], [-5.875, -9.872, -13.95], [-2.464, -4.227, -13.959], [-3.805, 0.061, -14.0], [-8.484, -5.67, -13.83], [-6.234, -4.659, -13.617], [-8.108, -1.406, -12.132], [-9.927, -8.589, -12.101], [-6.106, -2.79, -12.041], [-5.951, -8.457, -12.007], [-2.133, -2.756, -12.016], [-4.128, -1.361, -12.044], [-3.878, -7.171, -11.963], [-8.032, -7.123, -11.92], [-10.078, -9.978, -10.072], [-6.052, -9.932, -10.038], [-6.008, -4.247, -10.036], [-2.014, -4.218, -10.036], [-8.082, -0.024, -10.086], [-3.986, -5.67, -10.024], [-4.05, 0.012, -10.016], [-8.033, -5.639, -9.987], [-10.056, -8.527, -8.058], [-6.031, -8.516, -8.031], [-6.022, -2.836, -8.026], [-2.007, -2.824, -8.018], [-8.029, -1.412, -8.042], [-4.024, -7.094, -8.023], [-8.046, -7.1, -8.016], [-4.017, -1.418, -8.02], [-8.028, -5.676, -6.021], [-10.034, -9.934, -6.021], [-4.014, -5.676, -6.021], [-6.021, -9.934, -6.021], [-4.014, 0.0, -6.021], [-6.021, -4.257, -6.021], [0.0, 0.0, -6.021], [-2.007, -4.257, -6.021], [-6.021, -2.838, -4.014], [-8.028, -7.095, -4.014], [-2.007, -2.838, -4.014], [-4.014, -7.095, -4.014], [-6.021, -8.514, -4.014], [-4.014, -1.419, -4.014], [-10.034, -8.514, -4.014], [-8.028, -1.419, -4.014], [-4.014, 0.0, -2.007], [-6.021, -4.257, -2.007], [0.0, 0.0, -2.007], [-2.007, -4.257, -2.007], [-4.014, -5.676, -2.007], [-6.021, -9.934, -2.007], [-8.028, -5.676, -2.007], [-10.034, -9.934, -2.007], [-6.021, -8.514, 0.0], [-4.014, -1.419, 0.0], [-10.034, -8.514, 0.0], [-8.028, -1.419, 0.0], [-2.007, -2.838, 0.0], [-4.014, -7.095, 0.0], [-6.021, -2.838, 0.0], [-8.028, -7.095, 0.0], [-4.014, -5.676, 2.007], [-6.021, -9.934, 2.007], [-8.028, -5.676, 2.007], [-10.034, -9.934, 2.007], [0.0, 0.0, 2.007], [-2.007, -4.257, 2.007], [-4.014, 0.0, 2.007], [-6.021, -4.257, 2.007], [-2.007, -2.838, 4.014], [-4.014, -7.095, 4.014], [-6.021, -2.838, 4.014], [-8.028, -7.095, 4.014], [-10.034, -8.514, 4.014], [-8.028, -1.419, 4.014], [-6.021, -8.514, 4.014], [-4.014, -1.419, 4.014], [0.0, 0.0, 6.021], [-2.007, -4.257, 6.021], [-4.014, 0.0, 6.021], [-6.021, -4.257, 6.021], [-8.028, -5.676, 6.021], [-10.034, -9.934, 6.021], [-4.014, -5.676, 6.021], [-6.021, -9.934, 6.021], [-8.021, -7.184, 7.939], [-4.004, -7.172, 7.99], [-8.044, -1.368, 8.053], [-4.017, -1.34, 8.107], [-6.02, -2.764, 7.973], [-2.028, -2.792, 8.004], [-10.025, -8.584, 8.078], [-6.013, -8.586, 8.11], [-8.039, -5.734, 9.863], [-4.04, -5.676, 9.902], [-6.042, -4.32, 9.833], [-2.007, -4.304, 9.923], [-8.006, 0.053, 10.083], [-4.021, 0.067, 10.191], [-10.037, -9.854, 10.216], [-6.006, -9.894, 10.28], [-8.079, -7.074, 11.859], [-7.923, -1.683, 11.863], [-5.824, -3.007, 11.834], [-4.179, -6.977, 11.969], [-2.009, -3.01, 11.994], [-3.95, -1.524, 12.137], [-10.194, -8.319, 12.278], [-6.111, -8.46, 12.401], [-7.913, -5.271, 13.48], [-11.207, -9.971, 13.817], [-5.773, -4.247, 13.831], [-2.325, -4.384, 13.904], [-7.461, -0.808, 13.962], [-4.156, -5.67, 13.97], [-4.159, -1.816, 14.67], [-9.145, -10.231, 14.594], [-10.12, -7.508, 14.689], [-6.377, -9.23, 14.783], [-8.285, -3.42, 15.086], [-1.291, -0.754, 15.192], [-7.267, -6.574, 15.279], [-2.324, -2.722, 15.658], [-3.301, 0.124, 15.675], [-9.249, -5.544, 15.656], [-8.341, -8.454, 15.788], [-4.838, -3.7, 16.119], [-3.734, -6.58, 16.151], [-10.769, -9.415, 16.15], [-5.758, -0.849, 16.153], [-4.891, -8.597, 16.365], [-6.85, -2.871, 16.629], [-5.814, -5.757, 16.634], [-7.858, -0.048, 16.665], [-2.851, -4.567, 17.083], [-3.851, -1.721, 17.184], [-8.808, -10.238, 17.209], [-9.872, -7.359, 17.213], [-6.475, -10.891, 17.832], [-7.484, -8.055, 17.884], [-1.494, -2.388, 17.857], [-8.488, -5.219, 17.855], [-11.512, -9.666, 18.334], [-4.473, -6.893, 18.313], [-6.49, -1.177, 18.363], [-5.488, -4.021, 18.336], [-0.536, -0.362, 18.85], [-5.554, -8.884, 18.787], [-7.562, -3.193, 18.834], [-6.543, -6.046, 18.85], [-8.008, -9.904, 19.448], [-9.012, -7.055, 19.435], [-3.004, -1.39, 19.424], [-1.995, -4.221, 19.4], [-5.072, -0.561, 19.904], [-10.085, -9.084, 19.884], [-4.077, -3.403, 19.869], [-3.076, -6.247, 19.859], [-6.058, -10.7, 20.416], [-7.053, -7.886, 20.424], [-1.056, -2.202, 20.42], [-8.076, -5.043, 20.422], [-7.76, -0.056, 21.104], [-4.764, -8.566, 21.082], [-6.758, -2.875, 21.092], [-5.754, -5.721, 21.083], [-8.742, -10.204, 21.646], [-9.749, -7.375, 21.623], [-3.746, -1.687, 21.625], [-2.737, -4.52, 21.6], [-5.823, -0.861, 22.093], [-10.836, -9.4, 22.066], [-4.827, -3.712, 22.051], [-3.805, -6.548, 22.036], [-5.257, -10.383, 22.67], [-6.246, -7.565, 22.705], [-8.268, -1.88, 22.681], [-7.271, -4.735, 22.692], [-2.311, -1.045, 23.123], [-7.327, -9.561, 23.166], [-9.337, -3.9, 23.123], [-8.321, -6.756, 23.151]]}}, {"contact_face": "(001)", "contact_strains_percent": [-1.3, -5.6], "area_angstrom2": 45.6, "formula": "Al26As26Cr16P34", "electron_barrier_eV": 0.78, "hole_barrier_eV": 1.21, "interface_energy_J_per_m2": 1.25, "rough_electron_barriers_at_the_semiconductors_upper_and_lower_faces_from_the_field_in_its_middle_eV": [0.55, 1.01], "k_mesh": [6, 4, 1], "largest_force_eV_per_angstrom": 0.158, "relaxation_settled": true, "thickest_mixed_layer_angstrom": 0.0, "contact_atoms": 50, "contact_atoms_over_3.6_angstrom_from_the_semiconductors": 40, "structure_from_the_learned_potential": {"lattice_angstrom": [[0.0, 5.676, 0.0], [-8.028, 0.0, 0.0], [1.246, -1.979, 40.242]], "species": ["P", "P", "P", "P", "Cr", "Cr", "Cr", "Cr", "P", "P", "P", "P", "P", "Al", "Al", "As", "As", "As", "Al", "As", "Al", "Al", "Al", "As", "As", "Al", "As", "Al", "As", "Al", "As", "Al", "As", "Al", "As", "Al", "As", "Al", "As", "Al", "As", "Al", "As", "Al", "As", "Al", "As", "Al", "As", "Al", "As", "Al", "As", "As", "As", "Al", "Al", "Al", "As", "Al", "As", "As", "As", "Al", "Al", "P", "P", "P", "P", "P", "Cr", "Cr", "Cr", "Cr", "P", "P", "P", "P", "P", "P", "P", "P", "Cr", "Cr", "Cr", "Cr", "P", "P", "P", "P", "P", "P", "P", "P", "Cr", "Cr", "Cr", "Cr", "P", "P", "P", "P"], "cartesian_positions_angstrom": [[-1.348, 2.11, -16.356], [-1.35, 5.065, -16.33], [-5.374, 0.768, -16.282], [-5.357, 3.554, -16.242], [-3.591, 2.161, -15.833], [-7.657, 0.728, -15.73], [-3.614, 4.992, -15.688], [-7.748, 3.568, -15.66], [-2.139, 3.568, -14.595], [-7.06, 5.013, -13.962], [-3.454, 1.126, -13.847], [-7.625, 1.948, -13.795], [-4.742, 5.11, -13.665], [-1.725, 2.548, -12.467], [-6.226, 2.671, -11.964], [-7.994, 4.393, -11.901], [-4.068, 3.9, -11.873], [-2.018, 1.467, -10.161], [-3.994, 5.632, -10.061], [-6.002, 1.358, -9.949], [-0.024, 5.768, -9.912], [-2.022, 2.808, -8.066], [-5.999, 2.865, -8.006], [-3.989, 4.266, -8.023], [-0.019, 4.226, -8.018], [-4.014, 0.0, -6.021], [-6.021, 1.419, -6.021], [0.0, 0.0, -6.021], [-2.007, 1.419, -6.021], [-2.007, 2.838, -4.014], [-4.014, 4.257, -4.014], [-6.021, 2.838, -4.014], [0.0, 4.257, -4.014], [0.0, 0.0, -2.007], [-2.007, 1.419, -2.007], [-4.014, 0.0, -2.007], [-6.021, 1.419, -2.007], [-6.021, 2.838, 0.0], [0.0, 4.257, 0.0], [-2.007, 2.838, 0.0], [-4.014, 4.257, 0.0], [-4.014, 0.0, 2.007], [-6.021, 1.419, 2.007], [0.0, 0.0, 2.007], [-2.007, 1.419, 2.007], [-2.007, 2.838, 4.014], [-4.014, 4.257, 4.014], [-6.021, 2.838, 4.014], [0.0, 4.257, 4.014], [0.0, 0.0, 6.021], [-2.007, 1.419, 6.021], [-4.014, 0.0, 6.021], [-6.021, 1.419, 6.021], [-4.05, 4.236, 8.016], [-7.997, 4.253, 8.045], [-2.0, 2.885, 7.98], [-6.033, 2.794, 8.065], [-4.036, 5.731, 9.946], [-1.997, 1.337, 9.876], [-8.02, 5.686, 10.037], [-6.036, 1.453, 10.189], [-3.891, 4.144, 11.776], [-0.132, 4.148, 11.96], [-2.02, 2.511, 11.946], [-6.012, 2.972, 12.208], [-3.128, 1.416, 13.81], [-3.255, 4.921, 13.852], [-0.85, 1.537, 14.078], [-0.936, 4.53, 14.122], [-5.776, 2.965, 14.582], [-0.233, 3.032, 15.765], [-4.32, 4.42, 15.83], [-0.302, 5.861, 15.872], [-4.307, 1.631, 15.867], [-6.571, 4.512, 16.386], [-2.58, 3.031, 16.398], [-6.571, 1.546, 16.396], [-2.589, 5.853, 16.444], [-4.829, 3.025, 17.658], [-0.823, 4.431, 17.653], [-4.843, 5.858, 17.629], [-0.826, 1.616, 17.643], [-7.114, 3.019, 18.306], [-3.089, 4.439, 18.347], [-7.12, 5.859, 18.363], [-3.094, 1.608, 18.347], [-2.392, 3.021, 19.973], [-6.405, 4.432, 19.958], [-2.398, 5.865, 19.977], [-6.413, 1.607, 19.962], [-0.272, 3.016, 20.365], [-4.293, 4.436, 20.376], [-0.28, 5.861, 20.374], [-4.301, 1.608, 20.374], [-3.594, 3.021, 22.019], [-7.595, 4.433, 21.973], [-3.608, 5.866, 22.002], [-7.607, 1.608, 22.019], [-5.854, 3.003, 22.716], [-1.86, 4.433, 22.674], [-5.862, 5.864, 22.724], [-1.866, 1.62, 22.641]]}, "structure_relaxed_in_r2scan": {"lattice_angstrom": [[0.0, 5.676, 0.0], [-8.028, 0.0, 0.0], [1.231, -2.002, 40.257]], "species": ["P", "P", "P", "P", "Cr", "Cr", "Cr", "Cr", "P", "P", "P", "P", "P", "Al", "Al", "As", "As", "As", "Al", "As", "Al", "Al", "Al", "As", "As", "Al", "As", "Al", "As", "Al", "As", "Al", "As", "Al", "As", "Al", "As", "Al", "As", "Al", "As", "Al", "As", "Al", "As", "Al", "As", "Al", "As", "Al", "As", "Al", "As", "As", "As", "Al", "Al", "Al", "As", "Al", "As", "As", "As", "Al", "Al", "P", "P", "P", "P", "P", "Cr", "Cr", "Cr", "Cr", "P", "P", "P", "P", "P", "P", "P", "P", "Cr", "Cr", "Cr", "Cr", "P", "P", "P", "P", "P", "P", "P", "P", "Cr", "Cr", "Cr", "Cr", "P", "P", "P", "P"], "cartesian_positions_angstrom": [[-1.328, 2.121, -16.348], [-1.319, 5.072, -16.309], [-5.357, 0.773, -16.287], [-5.349, 3.602, -16.288], [-3.584, 2.184, -15.848], [-7.632, 0.738, -15.764], [-3.597, 4.994, -15.691], [-7.693, 3.591, -15.648], [-2.123, 3.582, -14.621], [-7.043, 5.048, -13.974], [-3.42, 1.152, -13.867], [-7.624, 1.965, -13.801], [-4.738, 5.128, -13.673], [-1.762, 2.576, -12.473], [-6.244, 2.685, -11.951], [-8.019, 4.401, -11.913], [-4.082, 3.902, -11.871], [-2.021, 1.468, -10.155], [-3.996, 5.628, -10.069], [-6.013, 1.355, -9.945], [-0.032, 5.755, -9.911], [-2.026, 2.806, -8.071], [-6.002, 2.862, -8.016], [-3.993, 4.269, -8.019], [-0.023, 4.224, -8.005], [-4.014, 0.0, -6.021], [-6.021, 1.419, -6.021], [0.0, 0.0, -6.021], [-2.007, 1.419, -6.021], [-2.007, 2.838, -4.014], [-4.014, 4.257, -4.014], [-6.021, 2.838, -4.014], [0.0, 4.257, -4.014], [0.0, 0.0, -2.007], [-2.007, 1.419, -2.007], [-4.014, 0.0, -2.007], [-6.021, 1.419, -2.007], [-6.021, 2.838, 0.0], [0.0, 4.257, 0.0], [-2.007, 2.838, 0.0], [-4.014, 4.257, 0.0], [-4.014, 0.0, 2.007], [-6.021, 1.419, 2.007], [0.0, 0.0, 2.007], [-2.007, 1.419, 2.007], [-2.007, 2.838, 4.014], [-4.014, 4.257, 4.014], [-6.021, 2.838, 4.014], [0.0, 4.257, 4.014], [0.0, 0.0, 6.021], [-2.007, 1.419, 6.021], [-4.014, 0.0, 6.021], [-6.021, 1.419, 6.021], [-4.061, 4.241, 8.011], [-7.998, 4.258, 8.035], [-2.006, 2.893, 7.983], [-6.039, 2.788, 8.076], [-4.047, 5.729, 9.956], [-2.007, 1.336, 9.853], [-8.033, 5.678, 10.041], [-6.049, 1.456, 10.2], [-3.913, 4.131, 11.772], [-0.174, 4.14, 11.95], [-2.042, 2.488, 11.938], [-6.051, 2.979, 12.236], [-3.124, 1.41, 13.809], [-3.278, 4.921, 13.856], [-0.814, 1.542, 14.07], [-0.952, 4.509, 14.158], [-5.807, 2.974, 14.622], [-0.24, 3.036, 15.75], [-4.31, 4.402, 15.837], [-0.292, 5.867, 15.853], [-4.292, 1.644, 15.846], [-6.57, 4.519, 16.412], [-2.56, 3.033, 16.43], [-6.547, 1.54, 16.42], [-2.585, 5.855, 16.472], [-4.857, 3.013, 17.647], [-0.825, 4.431, 17.653], [-4.842, 5.859, 17.583], [-0.833, 1.608, 17.646], [-7.114, 3.013, 18.314], [-3.109, 4.423, 18.329], [-7.13, 5.858, 18.363], [-3.113, 1.627, 18.341], [-2.389, 3.022, 19.971], [-6.398, 4.436, 19.969], [-2.419, 5.864, 19.966], [-6.41, 1.599, 19.972], [-0.259, 3.017, 20.368], [-4.271, 4.439, 20.398], [-0.283, 5.856, 20.386], [-4.284, 1.61, 20.392], [-3.558, 3.016, 22.037], [-7.565, 4.421, 21.98], [-3.592, 5.875, 22.023], [-7.58, 1.608, 22.027], [-5.84, 3.004, 22.72], [-1.819, 4.42, 22.731], [-5.848, 5.857, 22.73], [-1.825, 1.633, 22.665]]}}], "notes_on_the_results": {"notes": ["the search could add or remove atoms at the chemical potentials given, as if from a reservoir, and the interface energy includes what that gained; had the two crystals been their only source, with pure elements left over, the same cells would give 1.38 J/m², or less if those elements reacted in turn"]}, "run_times": ["structure search with the learned potential PET-MAD, 6 runs (102 to 213 atoms): 487 to 1,190 s each on 16 vCPUs (AMD EPYC).", "r²SCAN relaxation in our DFT code, 3 runs (102 to 213 atoms): 127 to 437 s each on 16 vCPUs (AMD EPYC).", "r²SCAN single point in our DFT code (102 atoms): 518 s on 16 vCPUs (AMD EPYC).", "r²SCAN single point in our DFT code, 2 runs (102 to 213 atoms): 256 to 551 s each on 16 vCPUs (Intel Xeon)."]}